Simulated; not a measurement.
{"formula": "Y2Ir2In3", "space_group": "C2/m", "property": "electric field gradients and quadrupole couplings", "method": {"name": "r²SCAN", "program": "dft", "known_error": "These runs use's own PAW data, which differ from the ground state's."}, "notes": ["The gradients are for atoms at rest. Vzz is the tensor's principal value of largest size. A coupling is the size of eQVzz/h, for the isotope's tabulated quadrupole moment Q (Stone, IAEA, INDC(NDS)-0833, 2021). A site's number counts its element's sites in the structure's order.", "Spin–orbit coupling is left out, which can move the gradients at and beside Ir and In. In our tests it moved some heavy elements' by next to nothing, and Bi's in Bi₂Se₃ by over half.", "At Y, In1 and In2, a coarser mesh of k-points may change the gradient by up to a quarter, or by 0.04 × 10²¹ V/m² where it is small."], "values": {"sites": {"Y": {"Vzz_1e21_V_per_m2": -7.11, "asymmetry": 0.4}, "Ir": {"Vzz_1e21_V_per_m2": 12.3, "asymmetry": 0.34, "Vzz_axis": "at 86° to its shortest bond (to In)", "isotope": "191Ir", "quadrupole_coupling_size_MHz": 242, "highest_NQR_line_MHz": 123}, "In1": {"Vzz_1e21_V_per_m2": 25.2, "asymmetry": 0.66, "isotope": "115In", "quadrupole_coupling_size_MHz": 470, "highest_NQR_line_MHz": 75.5}, "In2": {"Vzz_1e21_V_per_m2": -10.1, "asymmetry": 0.37, "isotope": "115In", "quadrupole_coupling_size_MHz": 189, "highest_NQR_line_MHz": 31.1}}}, "structure": {"cell": {"a": 10.176, "b": 4.368, "c": 7.359, "beta": 111.79}, "sites": [["Y", "4i", 0.3483, 0, 0.2072], ["Ir", "4i", 0.3553, 0, 0.8061], ["In", "2a", 0, 0, 0], ["In", "4i", 0.1319, 0, 0.4492]], "relaxed_in": "r²SCAN", "starting_structure": "a calculated one from the Alexandria database"}, "ground_state": {"method": "r²SCAN", "program": "dft", "energy_above_hull_meV_per_atom": 17, "magnetic_order": "none"}, "notes_on_the_results": {"notes": ["By Löwdin's projections in the DFT code, Ir's d orbitals hold 8.18 electrons, and dxy + dx²−y² − (dxz + dyz)/2 − dz² is −0.08, with z along the axis of Vzz. These counts move charge from anions to cations, so they compare only between sites with like neighbours, and to about 0.03 electron. A positive imbalance makes Vzz more positive, but uneven p orbitals, which aren't counted, often outweigh it.", "The gradient at Ir is less sure than the known error says."]}, "run_times": {"this_property": ["r²SCAN single point with electric field gradients (7 atoms, 2,800 k-points): 19 s on 16 vCPUs (Intel Xeon).", "r²SCAN single point with electric field gradients on a coarser k-mesh as a check (7 atoms, 1,323 k-points): 91 s on 4 vCPUs (Intel Xeon).", "r²SCAN single point (7 atoms, 576 k-points): 29 s on 4 vCPUs (AMD EPYC).", "Together these used 13 vCPU-minutes."]}}